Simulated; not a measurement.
{"formula": "Cs3FeBr5", "space_group": "I4/mcm", "property": "orbital make-up of the electronic states", "method": {"name": "r²SCAN+U+rVV10 (U = 2.5 eV on Fe), with Löwdin's projections of the states", "program": "our DFT code", "known_error": "In our tests on eleven compounds of Cr to Ni, VASP's U, which acts on other orbitals than our DFT code's, gave the d states 1 to 9 points more of the valence edge, in one made the lowest empty state another band's, and moved the d states' centre up by up to 0.4 eV and the anion's p down by up to 0.6 in the five where those were compared, while another choice of orbitals often changes a share by 10 to 60% of itself."}, "notes": ["Our DFT code projects the states on free atoms' orbitals, made orthogonal by Löwdin's method, and our own script averages over energy, so counts and shares are approximate.", "A shell's centre is the mean energy of the middle 80% of its filled states, over all its element's atoms, and its marks are the means around their 10% and 90% points. Its count includes its share of the bonds, so a formally empty shell has one too.", "Energies are from the valence-band top, and states are counted down to −12 eV, or −17 for Cs 5p and Br 4p. A shell may have gaps between its marks, so its centre is a mean and needn't be a level. Weight in a distant band can pull a mark far out, and the centre too.", "The U lowers the filled states of the shell that it acts on and raises the empty ones, so these figures depend on its size.", "The shares of the highest filled and the lowest empty state are means over any states that are degenerate with them. Those within 0.3 eV can differ, since a flatter band nearby can outweigh that state.", "The rest of the states lies in shells that aren't named, such as most elements' outer s, or in no orbital, as between the atoms. Most metals' empty p shells aren't projected on, so their neighbours' counts and shares take in part of that weight.", "The empty d shell of Cs isn't projected on, so the other atoms' shares take in part of that weight.", "These states are calculated without spin–orbit coupling, which would split Br 4p and Cs 5p.", "The remaining notes are on the crystal's structure and ground state.", "In our tests on five chlorides and bromides, the gap in r²SCAN with a U was up to 1.5 eV too narrow.", "r²SCAN+U+rVV10 can choose the wrong magnetic order, or give one to a crystal that really has none."], "caution": "The crystal's structure or ground state is in some doubt; see the notes after the results.", "values": {"filled_shells": {"Cs 5p": {"electrons_per_atom": 6.0, "centre_eV": -7.19, "lower_mark_eV": -7.4, "upper_mark_eV": -7.0}, "Fe 3d": {"electrons_per_atom": 6.2, "centre_eV": -3.73, "lower_mark_eV": -5.0, "upper_mark_eV": -0.5}, "Br 4p": {"electrons_per_atom": 5.7, "centre_eV": -1.7, "lower_mark_eV": -3.2, "upper_mark_eV": -0.6}}, "shares_within_0.3_eV_of_the_valence_band_top_percent": {"Fe 3d": 67, "Br 4p": 32, "the rest": 1}, "shares_within_0.3_eV_of_the_conduction_band_bottom_percent": {"Fe 3d": 91, "Br 4p": 5, "the rest": 4}, "shares_of_the_highest_filled_state_percent": {"Fe 3d": 60, "Br 4p": 39, "the rest": 1}, "shares_of_the_lowest_empty_state_percent": {"Fe 3d": 92, "Br 4p": 3, "the rest": 5}, "other_spins_edge_below_the_valence_band_top_eV": 0.46, "other_spins_edge_above_the_conduction_band_bottom_eV": 1.17, "top_and_bottom_have_opposite_spins": false}, "structure": {"cell": {"a": 9.426, "c": 15.437}, "sites": [["Cs", "4a", 0, 0, 0.25], ["Cs", "8h", 0.157, 0.657, 0], ["Fe", "4b", 0, 0.5, 0.25], ["Br", "4c", 0, 0, 0], ["Br", "16l", 0.1467, 0.6467, 0.3457]], "relaxed_in": "r²SCAN+U+rVV10 (U = 2.5 eV on Fe)", "starting_structure": "a calculated one from the Materials Project"}, "ground_state": {"method": "r²SCAN+U+rVV10", "program": "our DFT code", "energy_above_hull_meV_per_atom": 10, "magnetic_order": "ferromagnetic", "kind_of_order_is_decided_in_this_method": false}, "notes_on_the_results": {"notes": ["The highest energy at which Cs 5p holds most of the states is −6.97 eV, and the next band begins 1.90 eV above that.", "The remaining notes are on the crystal's structure and ground state.", "The magnetic order is undecided, since the lowest states are too close to rank with confidence.", "The gap depends on the order: in r²SCAN+U+rVV10 and on the same k-points, another state, with opposed spins and no net moment, has a gap that is 0.08 eV wider.", "The electrons with a U may settle in several states, and this is the lowest that a search found in this cell."]}, "run_times": {"this_property": ["Our DFT code, r²SCAN+U+rVV10 single point with density of states (18 atoms, 4×4×4 k-mesh, 7×7×7 k-mesh for the density of states, spin-polarised): 85 s on 16 vCPUs (AMD EPYC)."]}}